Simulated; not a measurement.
{"formula": "BaMgAg4Zn2", "space_group": "R-3m", "property": "relaxed structure and formation energy", "method": {"name": "r²SCAN", "program": "dft", "known_error": "On alloys and other crystals with few anions or none in our tests, it missed measured formation enthalpies by 0.05 eV per atom and volumes by 1.5% on average. Its competing phases and elements may have used any of our builds. Put on one zero, their energies agreed within 0.13 meV per atom in nine of ten, but about one magnetic run in fifty ended in another state."}, "notes": ["A learned potential took the relaxation's first steps, and DFT finished it. No distortion of lower symmetry was looked for, except any that an order of spins or orbitals brings, so the crystal may be unstable against one.", "The hull is built from a list of measured and predicted phases of these elements, in the same method. Most of those were relaxed by a learned potential and then loosely by DFT, which in a few left the potential's cell as it was.", "In our tests the cohesive energies of 22 transition metals missed by 0.4 eV per atom on average, and a compound carries its elements' errors in proportion.", "The states at the Fermi level are averaged over about 0.1 eV.", "A label such as Ag1 counts that element's sites, in the structure's order.", "The formation energy is relative to bcc Ba, hcp Mg, fcc Ag and hcp Zn.", "Our list of phases has no other structure of this formula, so none was compared."], "values": {"formation_energy_eV_per_atom": -0.115, "energy_above_hull_meV_per_atom": 107, "cohesive_energy_eV_per_atom": 2.39, "band_gap_eV": 0.0, "states_at_fermi_level_per_eV_per_atom": 0.44, "unenhanced_sommerfeld_coefficient_mJ_per_K2_per_mol_of_atoms": 1.03, "density_g_per_cm3": 6.98, "volume_Å3_per_atom": 21.52, "magnetic_order": "none", "dimensions_of_bonding": 3, "is_polar": false, "nearest_neighbours_Å": {"Mg–Ag": 2.63, "Ag–Zn": 2.72, "Ba–Ag": 3.43}, "neighbours": {"Ba": "8 Ag (6 at 3.43 and 2 at 3.70 Å) and 6 Zn at 3.94 Å", "Mg": "8 Ag (2 at 2.63 and 6 at 2.85 Å) and 6 Zn at 3.23 Å", "Ag1": "4 Zn (3 at 2.72 and 1 at 3.02 Å), 3 Mg at 2.85 Å, 3 Ag at 3.01 Å and 1 Ba at 3.70 Å [3 more Ag at 3.46 Å]", "Ag2": "1 Mg at 2.63 Å, 3 Zn at 2.72 Å, 3 Ag at 3.01 Å and 3 Ba at 3.43 Å", "Zn": "7 Ag (6 at 2.72 and 1 at 3.02 Å), 3 Mg at 3.23 Å and 3 Ba at 3.94 Å"}, "lowest_mixture_of_other_formulas": [{"formula": "BaAg3Zn2", "space_group": "Cmcm", "share_of_atoms": 0.75, "formation_energy_eV_per_atom": -0.225, "structure_is_from": "OQMD"}, {"formula": "MgAg", "space_group": "Pm-3m", "share_of_atoms": 0.25, "formation_energy_eV_per_atom": -0.211, "structure_is_from": "the Materials Project"}], "energy_above_that_mixture_meV_per_atom": 107}, "structure": {"cell": {"a": 4.532, "c": 29.034}, "sites": [["Ba", "3a", 0, 0, 0], ["Mg", "3b", 0, 0, 0.5], ["Ag", "6c", 0, 0, 0.1276], ["Ag", "6c", 0, 0, 0.4096], ["Zn", "6c", 0, 0, 0.2317]], "relaxed_in": "r²SCAN", "before_relaxation": {"source": "a calculated one from the Alexandria database", "space_group": "R-3m", "cell": {"a": 4.6, "c": 29.019}, "sites": [["Ba", "3a", 0, 0, 0], ["Mg", "3b", 0, 0, 0.5], ["Ag", "6c", 0, 0, 0.1288], ["Ag", "6c", 0, 0, 0.4085], ["Zn", "6c", 0, 0, 0.2331]]}}, "notes_on_the_results": {"notes": ["No lower state came from starting with parallel spins."]}, "run_times": {"relaxation_and_ground_state": ["The learned potential PET-MAD, first guess at the structure, which DFT may not use (8 atoms): 21 s on 4 vCPUs (Intel Xeon).", "r²SCAN single point, 5 runs (8 atoms): from 21 s (50 k-points, spin-polarised) to 26 s (242 k-points, spin-polarised, light settings) on 4 vCPUs (Intel Xeon), summing to 1.9 min.", "r²SCAN relaxation, 2 runs (8 atoms, 5 steps): 8 s (578 k-points) and 9 s (256 k-points) on 16 vCPUs (AMD EPYC).", "r²SCAN single point with band energies (8 atoms, 338 k-points, bands at 156 k-points): 19 s on 16 vCPUs (Intel Xeon).", "Together these used 19 vCPU-minutes."]}}